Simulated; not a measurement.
{"formula": "BaNi5Ge3", "space_group": "Cmcm", "property": "band gap", "method": {"name": "HSE06, without phonons or spin–orbit coupling", "program": "dft", "known_error": "In our tests HSE06 closed several narrow gaps, of up to 0.3 eV, and an optical one of 0.75 eV. A zero can also be false where the real crystal has a lower symmetry."}, "structure": {"cell": {"a": 3.778, "b": 12.234, "c": 12.091}, "sites": [["Ba", "4c", 0, 0.1687, 0.25], ["Ni", "4a", 0, 0, 0], ["Ni", "8f", 0, 0.1915, 0.5628], ["Ni", "8f", 0, 0.4495, 0.1434], ["Ge", "4c", 0, 0.8967, 0.25], ["Ge", "8f", 0, 0.38, 0.5356]], "relaxed_in": "r²SCAN", "starting_structure": "a calculated one from the Alexandria database"}, "values": {"band_gap_eV": 0.0}, "ground_state": {"method": "r²SCAN", "program": "dft", "energy_above_hull_meV_per_atom": 3, "band_gap_eV": 0.0, "magnetic_order": "none"}, "run_times": {"this_property": ["HSE06 single point with band energies (18 atoms, 96 k-points, bands at 5 k-points): 5.7 min on 16 vCPUs (AMD EPYC)."]}}